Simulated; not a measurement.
{"formula": "Bi2CdRhO6", "space_group": "R3", "property": "magnetic ground state among collinear orders", "method": {"name": "r²SCAN", "program": "dft", "known_error": "On oxides and halides that come out as metals without a U in our tests, it told rightly whether a magnet has a net moment or is an antiferromagnet in 25 of 44, and gave moments to 32 of 38 that have no magnetic order. Its competing phases and elements may have used any of our builds. Put on one zero, their energies agreed within 0.13 meV per atom in nine of ten, but about one magnetic run in fifty ended in another state."}, "notes": ["The moments are spins alone, and a site's is that within a sphere whose radius is about 0.4 of its atom's shortest bond. That holds only a third to three quarters of a 4d or 5d ion's spin.", "A label such as O1 counts that element's sites, in the structure's order.", "The values with spin–orbit coupling rest on a further run, with no atom moved and the spins started along c. All the others leave it out.", "Without a U, r²SCAN can turn an insulating oxide or halide with moments into a metal.", "The magnetic orders were compared without spin–orbit coupling, which is strong on Rh, and can change which is lowest.", "r²SCAN can give a metal moments that are too large, or that the real one lacks, and can choose the wrong order."], "caution": "Some of these results are doubtful; see the notes after them.", "values": {"magnetic_order": "ferromagnetic", "kind_of_order_is_decided_in_this_method": true, "net_moment_μB_per_formula_unit": 1.0, "magnetisation_T": 0.085, "site_moments_μB": {"Rh": 0.36, "O1": 0.09, "O2": 0.07}, "spin_polarisation_at_fermi_level_percent": -55, "with_spin_orbit": {"sizes_of_spin_moments_μB": {"Rh": 0.34}, "net_spin_moment_μB_per_formula_unit": 0.96}, "without_it_on_the_same_k_points": {"sizes_of_spin_moments_μB": {"Rh": 0.36}, "net_spin_moment_μB_per_formula_unit": 0.99}, "list_of_orders": [{"order": "parallel spins", "energy_meV_per_magnetic_atom": 0}, {"order": "spins opposed in none of the Rh–Rh pairs at 5.76 Å and all at 5.81 Å", "energy_meV_per_magnetic_atom": 10.4}, {"order": "spins opposed in 1/3 of the Rh–Rh pairs at 5.76 Å and 1/6 at 5.81 Å", "energy_meV_per_magnetic_atom": 17.8}, {"order": "spins opposed in 2/3 of the Rh–Rh pairs at 5.76 Å and 1/3 at 5.81 Å (0.2 μB on Rh)", "energy_meV_per_magnetic_atom": 31}]}, "structure": {"cell": {"a": 5.763, "c": 14.294}, "sites": [["Bi", "3a", 0, 0, 0], ["Bi", "3a", 0, 0, 0.4903], ["Cd", "3a", 0, 0, 0.2235], ["Rh", "3a", 0, 0, 0.7043], ["O", "9b", 0.069, 0.3384, 0.774], ["O", "9b", 0.085, 0.6976, 0.2815]], "relaxed_in": "r²SCAN", "starting_structure": "a calculated one from the Alexandria database"}, "ground_state": {"method": "r²SCAN", "program": "dft", "energy_above_hull_meV_per_atom": 67}, "notes_on_the_results": {"notes": ["By their coarse meshes of k-points, the list's energies can be several meV off.", "The polarisation is averaged over about 0.1 eV, and is negative since it favours the minority spin.", "This is the lowest state found from six collinear starts. The list's distances and energies, per Rh, are from rougher runs with fewer k-points, on the structure relaxed from parallel spins. With the two compared states relaxed and with the full k-points, the best other state lies 11.0 meV per Rh higher. The list leaves out the state without moments, which lies at +44.", "The Rh ions lie on a symmetry axis and, by a rough count from the net moment, may have their d level partly filled, and no run started from a Jahn–Teller distortion that alternates from ion to ion. So r²SCAN could have missed a gap that needs such a distortion, or an order of the orbitals or charges.", "The majority spin has a gap of 1.32 eV, with the Fermi level within 0.05 eV of its lower edge.", "Spin–orbit coupling takes the ground state's density of states at the Fermi level from 0.17 to 0.22 per eV per atom."]}}